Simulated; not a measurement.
{"formula": "CsPbBr3", "space_group": "Pnma", "property": "the electronic and static permittivities, Born charges and optical vibrations at Γ", "method": {"name": "the dielectric response, starting from the crystal as relaxed in revPBE+D3", "program": "our DFT code", "run_in": "revPBE+D3", "as_run": ["Our DFT code calculated the response to a field and the vibrations at Γ by perturbation theory in revPBE+D3, for the relaxed crystal."], "by_quantity": ["birefringence: revPBE+D3, of the electrons alone, at long wavelengths; in size", "refractive index: revPBE+D3, of the electrons alone, at long wavelengths"], "in_general": "Perturbation theory gives the electronic permittivity and, except in most magnets, the Born charges. Where it can't take the ground state's functional, another stands in. Harmonic vibrations give the ions' part. Against measurements, r²SCAN's electronic permittivity was typically 5% off (HSE06's 2%), at worst 31% high or 66% low, and the top frequency 3%. Across 120 crystals, r²SCAN's static permittivity was typically 4% off below 20, and 21% above. Our DFT code gives the electrons' response and force constants. A repeat uses VASP. Our own scripts take slopes where runs give only forces or Berry phases, impose symmetry and sum rules, find the modes, and apply Gonze and Lee's formulas."}, "notes": ["Our DFT code calculated the response to a field and the vibrations at Γ by perturbation theory in revPBE+D3, for the relaxed crystal."], "structure": {"cell": {"a": 8.368, "b": 11.86, "c": 8.218}, "sites": [["Cs", "4c", 0.0503, 0.25, 0.4897], ["Pb", "4a", 0, 0, 0], ["Br", "4c", 0.4946, 0.25, 0.5654], ["Br", "8d", 0.2017, 0.5336, 0.6999]], "relaxed_in": "revPBE+D3", "starting_structure": "a measured one from the Crystallography Open Database"}, "values": {"electronic_permittivity": 4.24, "static_permittivity": 19.5, "refractive_index": 2.059, "birefringence": 0.033, "lowest_optical_vibration_at_Γ_in_cm⁻¹": 22, "highest_vibration_at_Γ_without_the_longitudinal_shift_in_cm⁻¹": 151, "highest_vibration_at_Γ_with_the_longitudinal_shift_in_cm⁻¹": 151}, "notes_on_the_results": {"notes": ["Electronic permittivity ε∞, with the ions held: 4.22 along a, 4.32 along b and 4.18 along c, with a mean of 4.24. Well below the gap and above the vibrations, the mean gives a refractive index of 2.059, and the birefringence is 0.033.", "Born charges in e, as means over directions: Cs +1.31, Pb +3.99, Br1 −1.78 (principal values −3.80, −0.82 and −0.73), Br2 −1.76 (principal values −3.69, −0.81 and −0.77).", "Static permittivity, with the ions free and the cell held: 19.5 along a, 20.1 along b and 18.8 along c, with a mean of 19.5. Of the 15.2 that the ions add to the mean, 2.75 comes from the vibration at 77 cm⁻¹ (kinetic energy 81% Br and 19% Pb), 1.92 from that at 78 cm⁻¹ (82% Br and 16% Pb) and 1.55 from that at 78 cm⁻¹ (84% Br and 16% Pb). The lowest vibration that adds 0.1 or more is at 25 cm⁻¹ (60% Pb and 39% Br), and adds 0.36. The polar vibrations' mean frequency, weighted by what each adds and taken over inverse squares, is 54 cm⁻¹.", "Optical vibrations at Γ, without the longitudinal shift, run from 22 to 151 cm⁻¹, and number 57. The lowest one's kinetic energy is 45% Pb, 41% Br and 15% Cs, and the highest one's 100% Br. With the field that a long polar wave brings, the polar vibrations reach 147 cm⁻¹ at most, so the highest frequency is still the 151 of one that isn't polar."]}, "run_times": {"this_calculation": ["Our DFT code, revPBE+D3 DFPT Γ-point phonons, permittivity and Born charges with their ground state (20 atoms, 24 k-points, 800-point k-mesh for the field's response in a reduced basis): 6.7 min on 16 vCPUs (AMD EPYC)."]}}